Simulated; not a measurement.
{"formula": "Fe2(PO4)3", "space_group": "R-3c", "property": "orbital make-up of the electronic states", "method": {"name": "r²SCAN+U (U = 2.5 eV on Fe), with Löwdin's projections of the states", "program": "our DFT code", "known_error": "In our tests on eleven compounds of Cr to Ni, VASP's U, which acts on other orbitals than our DFT code's, gave the d states 1 to 9 points more of the valence edge, in one made the lowest empty state another band's, and moved the d states' centre up by up to 0.4 eV and the anion's p down by up to 0.6 in the five where those were compared, while another choice of orbitals often changes a share by 10 to 60% of itself."}, "notes": ["Our DFT code projects the states on free atoms' orbitals, made orthogonal by Löwdin's method, and our own script averages over energy, so counts and shares are approximate.", "A shell's centre is the mean energy of the middle 80% of its filled states, over all its element's atoms, and its marks are the means around their 10% and 90% points. Its count includes its share of the bonds, so a formally empty shell has one too.", "What a shell has below the lowest energy that is counted, as in the 2s bands of N, O and F, is left out, so its count can be short.", "Energies are from the Fermi level, and states are counted down to −12 eV. A shell may have gaps between its marks, so its centre is a mean and needn't be a level. Weight in a distant band can pull a mark far out, and the centre too.", "The U lowers the filled states of the shell that it acts on and raises the empty ones, so these figures depend on its size.", "Densities of states are of both spins, and are converged to about 5%, except beside narrow peaks and in dips. Those at the Fermi level are averaged over about 0.1 eV, so beside a steep edge they take in its tail.", "The rest of the states lies in shells that aren't named, such as most elements' outer s, or in no orbital, as between the atoms. Most metals' empty p shells aren't projected on, so their neighbours' counts and shares take in part of that weight.", "The remaining notes are on the crystal's structure and ground state.", "r²SCAN+U can choose the wrong magnetic order, or give one to a crystal that really has none."], "caution": "The crystal's structure or ground state is in some doubt; see the notes after the results.", "structure": {"cell": {"a": 8.688, "c": 22.51}, "sites": [["Fe", "12c", 0, 0, 0.1446], ["P", "18e", 0.2825, 0, 0.25], ["O", "36f", 0.0345, 0.2039, 0.905], ["O", "36f", 0.0341, 0.2015, 0.1948]], "relaxed_in": "r²SCAN+U (U = 2.5 eV on Fe)", "starting_structure": "a calculated one from the Alexandria database"}, "values": {"filled_shells": {"Fe 3d": {"electrons_per_atom": 5.6, "centre_eV": -5.55, "lower_mark_eV": -7.8, "upper_mark_eV": -1.8}, "P 3p": {"electrons_per_atom": 1.0, "centre_eV": -4.88, "lower_mark_eV": -6.9, "upper_mark_eV": -2.3}, "O 2p": {"electrons_per_atom": 5.0, "centre_eV": -2.91, "lower_mark_eV": -6.8, "upper_mark_eV": -0.7}}, "states_at_the_fermi_level_per_eV_per_atom": 0.17, "mean_states_per_eV_per_atom_in_ranges_from_the_fermi_level": {"−1.5 to 0 eV": 0.7, "−0.3 to 0 eV": 0.42, "0 to 0.3 eV": 0.4, "0 to 1.5 eV": 0.12}, "shares_at_the_fermi_level_percent": {"O 2p": 97, "Fe 3d": 1, "the rest": 1}, "states_at_the_fermi_level_per_eV_per_atom_of_its_element": {"Fe 3d": 0.021, "P 3p": 0.003, "O 2p": 0.24}}, "ground_state": {"method": "r²SCAN+U", "program": "our DFT code", "energy_above_hull_meV_per_atom": 184, "magnetic_order": "ferromagnetic"}, "notes_on_the_results": {"notes": ["Within 1.5 eV of the Fermi level the density of states, per eV and atom and averaged over about 0.1 eV, is highest (0.97) at −1.45 eV. Within 1.5 eV of the Fermi level it is lowest (0.000) at the upper end of that range.", "The remaining notes are on the crystal's structure and ground state.", "The Fe ions lie on a symmetry axis and, by a rough count from the net moment, may have their d level partly filled, and no run started from a Jahn–Teller distortion that alternates from ion to ion. So r²SCAN+U could have missed a gap that needs such a distortion, or an order of the orbitals or charges.", "The electrons with a U may settle in several states, and this is the lowest that a search found in this cell.", "The crystal comes out as a metal with its U, which suits insulators: a U favours moments, and an order of charges or orbitals that would open a gap can be missed."]}, "run_times": {"this_property": ["Our DFT code, r²SCAN+U single point with density of states (34 atoms, 5×5×5 k-mesh, 9×9×9 k-mesh for the density of states, spin-polarised): 2.2 min on 16 vCPUs (AMD EPYC)."]}}